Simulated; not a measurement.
{"fragment": "SiHCl2", "formula": "SiHCl2", "covered_by": "Ti*, 24 in the cell, or 17.6 a nm²", "face": "C54-TiSi₂(111)", "about": "Part of a network of reactions for the thermal atomic layer deposition of TiSi2 on itself. The slab was cut from the crystal at rev-vdW-DF2's lattice (a = 4.805, b = 8.267, c = 8.541 Å), and is 6.9 Å thick, with its lowest 42% of atoms held and Si outermost. In rev-vdW-DF2 it had the lowest surface energy of 26 endings of 9 low-index faces that aren't polar, each in its smallest cell, at chemical potentials midway between those of the film's equilibria with its two neighbouring solids. In rev-vdW-DF2's tests of this slab with Cl, CO and an adatom, a finer k-mesh than the energies' moved an energy of adsorption by up to 0.01 eV (1.1%), a wider cell (where the site was the same) by 0.006 eV (0.5%), and more held layers by 0.04 eV (3.5%), where the percentages are of those energies' mean size. The film is taken to be this form of the crystal, though it may grow in another, or be amorphous.", "method": "Plane-wave PAW DFT in our DFT code. rev-vdW-DF2 made the structures and vibrations, from starts that learned potentials proposed, and r²SCAN+rVV10, optB88-vdW and RPBE are single points on those structures. optB88-vdW is close kin to rev-vdW-DF2, so their agreement shows little. RPBE has no dispersion, so it binds large fragments too weakly, to the slab and to each other. A star marks what is adsorbed. Energies are electronic, with no zero-point energy unless they say so. PET-MAD ran with D3 dispersion. The slab is Ti24Si48, with its lowest 30 atoms held, in a cell of 1.36 nm² by 25 Å, with a dipole correction. Its k-mesh is 2×2 shifted for structures and 3×3 for energies, which are extrapolated from a Gaussian smearing of 0.2 eV. Each energy had a search for lower electronic states. rev-vdW-DF2's also tested for a magnet, and the other methods have spin only where it found one. In a bond or a structure the slab's atoms are marked (s) and the layer's (l), and z is from the slab's highest atom under the layer alone. Atoms count as bonded within 1.22 times the sum of their covalent radii plus 0.1 Å, and hollows of different stacking aren't told apart. The layer serves as the surface. Its atoms stay near their places in the lowest arrangement found in which all touch the slab, and none of the slab's moves by over about 1.8 Å. Each energy is taken against that layer alone. Whatever the equation names is added to the whole layer. Whether such a layer would form, or last at a process's temperature, isn't tested here.", "the_layer_alone_in_rev-vdW-DF2": {"copies_by_their_bonds": {"Ti to 2 Si": 6, "Ti to 1 Si": 6, "Ti to 4 Si and 2 Ti": 6, "Ti to 3 Si and 1 Ti": 6}, "contacts_of_bonding_length_between_copies": {"Ti–Ti": 78}, "it_rebuilds_the_face": "It moves atoms of the slab by up to about 0.9 Å."}, "known_errors": ["Against 9 binding energies of H, O and small molecules on Ru, Rh and Ir, derived from measurements, the mean absolute error was 0.33 eV (29% of the mean size) in rev-vdW-DF2, 0.49 (43%) in r²SCAN+rVV10, 0.33 (29%) in optB88-vdW and 0.29 (25%) in RPBE. In rev-vdW-DF2, all of them were too strong. RPBE's error is mostly that of NH₃ and two alkanes, which it binds too weakly or not at all. In rev-vdW-DF2, 7 differences between them of over 0.2 eV (0.61 on average) were 25% off, and 100% had the right sign. So rev-vdW-DF2 missed our pass mark (0.2 eV and 25%, with differences under 50% off and 85% right in sign). Trends between faces are barely tested. No measured case had a halogen, a precursor or a large ligand, or was on Mo or a compound.", "That check is of clean faces. Among spectators only two values were checked, water's binding among O on Ru and CO's barrier to burning among O on Rh (with 0.44 of a layer, against the measured 0.5), and the mean absolute error was 0.18 eV (20% of the mean size) in rev-vdW-DF2, 0.33 (37%) in r²SCAN+rVV10, 0.18 (21%) in optB88-vdW and 0.27 (30%) in RPBE. These are too few for a pass.", "A lower arrangement may exist. A fragment that is no step's reactant has seldom had such a start.", "Of 161 random states and tops on covered faces, a search twice as long from another seed found one lower by over 0.1 eV for 29 (18%), by 1.12 eV at most, and only a higher one for 25. It found one for 1 of the 2 that had none.", "In 14 random cases with no spin in the narrower cells, VASP's r²SCAN+rVV10 gave the saddles' heights over their two ends within 0.008 eV of this program's on average (1.0% of their mean size), and 0.04 eV at worst."], "search": "The learned potential PET-MAD relaxed 112 starts, and then 64 changes to the lowest. Another learned potential relaxed the lowest again, with more starts. DFT relaxed 3 of the proposed structures.", "outcome": "No minimum was found in which it and the layer both stay whole. In rev-vdW-DF2 the lowest of the starts that broke gave 2 Cl* + H* + Si*.", "run_times": ["a search for a fragment's layers with the learned potential PET-MAD (104 atoms): 3,936 s on 16 vCPUs (AMD EPYC).", "anneals by molecular dynamics, and relaxations with a learned potential, and not DFT (96 atoms): 111 s on one shared H100.", "relaxations with a learned potential, and not DFT, 2 runs (96 to 100 atoms): 1 to 26 s each on one shared H100.", "rev-vdW-DF2 relaxation of a slab in our DFT code, 7 runs (96 to 100 atoms): 233 to 2,014 s each on 16 vCPUs (AMD EPYC).", "rev-vdW-DF2 single point on a slab in our DFT code, with a search for lower electronic states, 3 runs (96 atoms): 204 to 1,617 s each on 16 vCPUs (AMD EPYC, Intel Xeon).", "a search for a fragment's poses with the learned potential PET-MAD (100 atoms): 927 s on 16 vCPUs (Intel Xeon).", "r²SCAN+rVV10 single point on a slab in our DFT code, with a search for lower electronic states (96 atoms): 794 s on 16 vCPUs (Intel Xeon).", "optB88-vdW single point on a slab in our DFT code, with a search for lower electronic states (96 atoms): 272 s on 16 vCPUs (AMD EPYC).", "RPBE single point on a slab in our DFT code, with a search for lower electronic states (96 atoms): 392 s on 16 vCPUs (Intel Xeon)."]}